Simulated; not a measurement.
{"formula": "Nd4Mg3Co2", "space_group": "P2/m", "property": "magnetic moments under pressure", "method": {"name": "r²SCAN, from cells of slightly less and more volume with the shape and atoms relaxed, at 0 K", "program": "our DFT code", "known_error": "In our tests of r²SCAN on three strongly magnetic metals, the net moment's fall with pressure was within 12% of the measured one in two of them, but three times too small in YFe₂, and in 29 crystals whose d ln m/d ln V was 1 or more, another meta-GGA found no magnetic order in half, and typically differed by a factor of two in the rest; none of those tests used our PAW files with 4f in the core."}, "notes": ["The remaining notes are on the crystal's structure and ground state.", "Nd is calculated as trivalent, with its 4f electrons held in the core, so their moment and levels are left out. Its PAW file is pslibrary's, regenerated with an added f projector that was set by agreement with VASP.", "r²SCAN puts the magnetic metals Cr, Fe and Co too low in energy beside many of their compounds, so one that has been made can seem unstable, most of all where that element is among its competing phases.", "r²SCAN can give a metal moments that are too large, or that the real one lacks, and can choose the wrong order."], "caution": "The crystal's structure or ground state is in some doubt; see the notes after the results.", "values": {"log_moment_slope_with_log_volume": 1.08, "hydrostatic_bulk_modulus_GPa": 40.4}, "structure": {"cell": {"a": 7.776, "b": 3.749, "c": 8.506, "beta": 109.25}, "sites": [["Nd", "2m", 0.0916, 0, 0.7203], ["Nd", "2m", 0.3928, 0, 0.1835], ["Mg", "1b", 0, 0.5, 0], ["Mg", "2n", 0.2981, 0.5, 0.5032], ["Co", "2n", 0.3537, 0.5, 0.9007]], "relaxed_in": "r²SCAN", "starting_structure": "a calculated one from the Materials Project"}, "ground_state": {"method": "r²SCAN", "program": "our DFT code", "energy_above_hull_meV_per_atom": 35, "magnetic_order_without_4f_moments": "antiferromagnetic", "kind_of_order_is_decided_in_this_method": false}, "notes_on_the_results": {"notes": ["With 2% less and more volume (steps of 0.02 in ln V), and the shape and atoms relaxed, in the same magnetic order, the pressure changes by +0.84 and −0.78 GPa, which is a bulk modulus of 40.4 GPa. Each 1% of volume changes a by 0.33%, b by 0.23% and c by 0.44%, and the angles too.", "The integral of the spin density's size, which is 0.50 μB per atom, changes by −2.19% when squeezed and by +2.12% when stretched, so d ln m/d ln V is 1.08.", "The remaining notes are on the crystal's structure and ground state.", "The magnetic order is undecided, since the lowest states are too close to rank with confidence."]}, "run_times": {"this_property": ["Our DFT code, r²SCAN relaxation in a fixed cell, 9 runs (18 atoms, 192 k-points, spin-polarised): from 54 s (2 steps) to 1.8 min (4 steps) on 16 vCPUs (AMD EPYC), summing to 12 min."]}}